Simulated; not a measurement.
{"material": "amorphous Ge₁₃Te₅₂S₃₅", "family": "selector and phase-change alloys", "design": {"base": "Te", "second": "Ge", "second_percent": 13, "third": "S", "third_percent": 35, "fourth": null, "fourth_percent": 0}, "nominal_atomic_percent": {"Ge": 13.0, "S": 35.0, "Te": 52.0}, "method": "One cell of this glass, which learned potentials quenched from the melt and DFT then relaxed. One cell's values scatter about the glass's. The melts were cooled under a load, which was chosen to bring six trial glasses near their measured densities. So fast a quench leaves more disorder than a real glass has, and the composition may really crystallise or unmix. VASP then calculated the cells in r²SCAN+rVV10 at one k-point, without spin. A cell counts as relaxed if no force is over 0.15 eV/Å. A learned potential proposes how the ions follow a strain or a field, and directions in which it slides are pinned. That can leave one cell's modulus a fifth too high. The moduli are Voigt's averages, an upper bound. Neighbours are counted within 0.4 Å of the sum of their covalent radii but not across four-membered rings, and their means are over the atoms. The mean bond length averages each kind of bond's median. The formation energy is from the elements' crystals and molecules, whose runs had their own cutoff and k-meshes, with no correction. The electrons' responses are plain r²SCAN's. The spectrum is of independent electrons on a finer mesh, with the empty bands raised by HSE06's shift. Tauc's line is fitted where α is 100,000 to 400,000 per cm. The index is at 1550 nm, from that spectrum alone. The index leaves out the defects' absorption, below the Tauc gap or under 0.25 eV in r²SCAN. A nearly gapless cell's index can be a fifth from the others'.", "check_against_measurements": {"summary": "Against measurements on chalcogenide films and glasses, this method's mean error, and its root-mean-square error in a change, were: density 3% low and 4% (32 cases, and 1 with no value); Young's modulus 14% low and 20% (32 cases); index 7% high and 11% (18 cases); dielectric constant κ 4% high and 24% (8 cases, and 2 with no value); Tauc gap 22% low and 29% (27 cases). Over amorphous materials of all sorts, they were 1% high and 2% for 50 bond lengths, and 1% high and 13% for 53 coordination numbers. Between like materials the Tauc gap did no better than predicting no change. There were too few cases to judge dielectric constant κ. No formation energy or thermal conductivity was compared.", "properties": {"density": {"bar": "met", "least_change_taken_as_resolved": "10%"}, "Young's modulus": {"bar": "missed, with an error in a change of 20%, against a bar of 13% and 44% for predicting no change", "least_change_taken_as_resolved": "22%"}, "refractive index": {"bar": "missed, with an error in a change of 11%, against a bar of 3.5% and 22% for predicting no change", "least_change_taken_as_resolved": "13%"}, "mean bond length": {"bar": "missed, with an error in a change of 2.7% among films, against a bar of 2% and 22% for predicting no change", "least_change_taken_as_resolved": "4%"}, "mean coordination number": {"bar": "missed, with an error in a change of 13% (15% among films), against a bar of 10% and 69% for predicting no change", "least_change_taken_as_resolved": "17%"}}, "failed": {"Tauc gap, between like materials": "an error in a change of 29%, against a bar of 9% and 24% for predicting no change"}}, "atoms_in_the_cell": {"Ge": 13, "S": 35, "Te": 52}, "density_g_per_cm3": 4.509, "youngs_modulus_gpa": 17.543, "mean_coordination": 2.42, "mean_bond_length_angstrom": 2.521, "formation_energy_ev_per_atom": -0.025, "bulk_modulus_gpa": 14.521, "shear_modulus_gpa": 6.754, "failures": [], "structure_from_the_learned_potential": {"cubic_cell_side_angstrom": 14.608, "positions_angstrom": {"Ge": [[1.255, 12.1, 3.995], [0.593, 10.579, 7.07], [9.617, 13.288, 8.93], [3.946, 0.441, 7.186], [14.299, 5.386, 4.436], [0.503, 9.322, 10.389], [4.339, 3.311, 5.428], [6.781, 14.503, 7.798], [9.476, 9.7, 5.669], [2.735, 11.755, 1.458], [0.467, 10.87, 13.642], [12.33, 10.099, 6.446], [2.761, 5.798, 5.85]], "S": [[10.515, 11.368, 9.767], [8.883, 10.305, 10.349], [6.521, 2.984, 5.161], [9.701, 13.593, 6.673], [3.465, 4.744, 3.953], [7.452, 4.002, 11.754], [12.121, 5.69, 4.609], [3.995, 4.515, 7.239], [3.241, 7.925, 5.768], [1.185, 8.895, 14.196], [1.906, 9.842, 8.711], [1.984, 12.472, 14.099], [10.787, 8.684, 7.203], [13.347, 11.618, 7.78], [11.074, 11.061, 4.874], [0.267, 3.43, 3.46], [5.492, 1.641, 8.333], [0.174, 0.964, 6.162], [5.288, 13.361, 6.584], [2.697, 13.447, 2.949], [2.145, 11.765, 6.004], [3.659, 2.226, 0.751], [14.202, 9.106, 5.724], [0.075, 11.248, 11.471], [7.457, 13.25, 9.48], [13.735, 12.712, 4.111], [10.751, 0.321, 9.866], [8.585, 0.71, 6.749], [0.635, 5.416, 6.452], [7.856, 10.933, 6.592], [13.379, 8.324, 9.502], [4.743, 10.855, 1.205], [8.212, 11.317, 12.066], [3.218, 1.414, 5.309], [1.346, 10.384, 2.568]], "Te": [[7.222, 13.463, 3.353], [9.091, 6.446, 13.385], [3.789, 6.329, 0.136], [1.163, 1.579, 0.542], [9.064, 12.189, 1.884], [10.589, 1.797, 3.42], [1.933, 3.364, 9.886], [11.128, 4.621, 13.648], [13.212, 14.573, 12.548], [7.166, 6.967, 7.329], [0.689, 2.847, 12.314], [4.639, 9.814, 12.776], [12.934, 0.68, 7.759], [2.051, 14.455, 8.88], [12.087, 8.382, 11.702], [5.092, 0.474, 11.933], [9.28, 0.982, 12.967], [13.022, 11.287, 0.605], [13.964, 0.506, 3.942], [10.277, 5.893, 9.627], [4.613, 7.7, 3.404], [11.448, 12.554, 13.338], [10.815, 14.465, 1.37], [0.728, 7.018, 2.709], [5.835, 9.562, 6.585], [8.947, 8.298, 3.534], [11.834, 3.077, 7.134], [8.994, 2.14, 10.445], [9.021, 3.803, 2.327], [13.358, 6.006, 12.479], [7.319, 6.378, 4.54], [12.867, 1.769, 14.582], [4.901, 5.015, 10.614], [5.158, 9.394, 10.083], [4.026, 3.827, 13.572], [6.376, 3.05, 2.724], [10.449, 8.671, 14.35], [7.003, 2.506, 13.661], [1.751, 7.63, 11.987], [3.652, 13.018, 10.532], [6.734, 7.199, 10.476], [2.512, 6.182, 9.541], [7.317, 9.588, 13.583], [8.659, 4.494, 7.913], [5.779, 0.289, 1.384], [5.374, 10.323, 3.638], [6.283, 7.112, 1.01], [0.743, 4.361, 1.24], [12.704, 7.859, 1.479], [12.635, 4.367, 9.479], [5.651, 13.115, 13.768], [11.781, 5.331, 2.121]]}}, "structure_relaxed_by_dft": {"cubic_cell_side_angstrom": 14.743, "positions_angstrom": {"Ge": [[1.367, 12.06, 3.966], [0.651, 10.652, 7.096], [9.627, 13.675, 9.077], [3.898, 0.303, 7.176], [14.238, 5.59, 4.645], [0.486, 9.366, 10.435], [4.299, 3.265, 5.46], [6.738, 14.678, 7.829], [9.592, 9.971, 5.804], [2.85, 11.768, 1.397], [0.596, 10.951, 13.684], [12.473, 10.314, 6.554], [2.77, 5.777, 5.873]], "S": [[10.577, 11.764, 9.907], [8.996, 10.553, 10.305], [6.524, 3.258, 5.296], [9.705, 13.839, 6.815], [3.262, 4.602, 3.983], [7.476, 4.12, 12.254], [12.123, 6.209, 4.937], [3.902, 4.437, 7.294], [3.427, 7.864, 5.756], [1.117, 8.901, 14.237], [1.916, 9.828, 8.737], [2.255, 12.433, 14.107], [10.879, 8.955, 7.354], [13.603, 11.771, 7.861], [11.198, 11.353, 5.033], [14.326, 3.549, 3.667], [5.344, 1.595, 8.36], [0.309, 0.95, 6.489], [5.334, 13.383, 6.674], [2.77, 13.44, 2.903], [2.293, 11.671, 5.964], [3.46, 2.207, 1.117], [14.275, 9.244, 5.761], [0.26, 11.351, 11.503], [7.474, 13.601, 9.628], [14.038, 12.828, 4.181], [10.709, 0.634, 9.966], [8.508, 0.768, 6.729], [0.636, 5.614, 6.579], [7.881, 11.074, 6.71], [13.383, 8.458, 9.667], [4.901, 10.921, 1.18], [8.179, 11.455, 12.034], [3.336, 1.278, 5.224], [1.419, 10.384, 2.448]], "Te": [[7.424, 13.45, 3.109], [9.129, 6.934, 13.73], [3.268, 6.211, 0.153], [0.658, 1.56, 0.634], [9.363, 12.299, 1.628], [10.763, 1.104, 3.732], [2.206, 3.709, 10.195], [11.044, 4.987, 14.132], [13.568, 14.368, 12.193], [7.346, 6.93, 7.283], [1.07, 3.156, 12.686], [4.658, 9.323, 12.63], [13.023, 0.88, 7.849], [1.998, 14.38, 8.853], [12.231, 8.613, 11.991], [4.91, 0.494, 12.035], [8.953, 0.694, 13.209], [13.365, 11.656, 0.54], [14.482, 0.453, 4.198], [10.514, 5.167, 10.074], [4.789, 7.556, 3.365], [11.782, 12.518, 13.19], [11.172, 14.491, 1.401], [0.659, 7.041, 2.86], [6.046, 9.462, 6.561], [9.106, 8.682, 3.572], [12.062, 3.192, 6.751], [8.964, 2.323, 10.946], [9.367, 3.295, 2.843], [13.286, 6.203, 12.838], [7.569, 6.566, 4.215], [13.052, 1.803, 13.798], [5.113, 5.126, 10.806], [5.303, 9.336, 9.981], [3.837, 3.601, 14.035], [6.639, 2.923, 2.875], [10.661, 9.08, 14.622], [6.981, 2.496, 14.066], [1.805, 7.736, 12.034], [3.744, 13.146, 10.529], [7.056, 7.192, 10.19], [2.877, 6.418, 9.571], [7.335, 9.764, 13.553], [8.623, 4.343, 8.314], [5.813, 0.179, 1.314], [5.5, 10.29, 3.499], [5.869, 6.943, 0.707], [0.346, 4.338, 1.464], [12.9, 8.106, 1.67], [12.87, 5.032, 8.593], [5.826, 13.262, 13.73], [11.612, 5.818, 2.479]]}}, "run_times": ["melt and quench on a learned NEP in LAMMPS, and an anneal on PET-MAD-S 1.6, 6 runs (100 atoms): 1,082 to 1,333 s each on 4 vCPUs (AMD EPYC).", "r²SCAN+rVV10 relaxation in VASP, 6 runs (100 atoms): 781 to 1,694 s each on 16 vCPUs (AMD EPYC, Intel Xeon).", "r²SCAN response to a field in VASP, with no result, 2 runs: 171 to 184 s each on 16 vCPUs (AMD EPYC).", "r²SCAN+rVV10 elastic constants in VASP, 6 runs (100 atoms): 1,183 to 1,675 s each on 16 vCPUs (AMD EPYC, Intel Xeon).", "HSE06 levels in VASP, 4 runs (100 atoms): 162 to 229 s each on 16 vCPUs (AMD EPYC, Intel Xeon).", "r²SCAN optical spectrum in VASP, 4 runs (100 atoms): 566 to 1,034 s each on 16 vCPUs (AMD EPYC, Intel Xeon).", "r²SCAN response to a field in VASP, 2 runs (100 atoms): 3,212 to 6,219 s each on 16 vCPUs (AMD EPYC).", "r²SCAN+rVV10 force constants in VASP, 2 runs (100 atoms): 552 to 913 s each on 16 vCPUs (AMD EPYC, Intel Xeon)."]}